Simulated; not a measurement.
{"formula": "K11LiMn4O16", "space_group": "I-42m", "property": "magnetic ordering temperature, exchange couplings and magnons", "method": {"name": "r²SCAN+U (U = 1.7 eV on Mn) fit to collinear orders' energies, with a classical Monte Carlo", "program": "The DFT code and UppASD 6.0.2", "known_error": "On oxides and fluorides with a U it was mostly too low, and came within a quarter of the measured ordering temperature for 7 of 9 in our first test but only 1 of 11 in a second, where it gave 0.1 to 2 times the measured one, and it was far too high for a ferromagnetic iodide."}, "notes": ["These values belong to the calculated collinear order, which may well not be the real one, and another order would have others.", "The couplings are from the energies of collinear orders, with the relaxed crystal held. 14 runs were made, in cells of up to 64 atoms. The k-meshes have 8 to 16 points.", "The model leaves out anisotropy, which can hold a collinear order against a small gain.", "The Curie–Weiss temperature is much rougher than an ordering temperature, and can have the wrong sign where couplings compete.", "A coupling's neighbours are the number of such pairs that an atom of its first site has, on average.", "With the same couplings, quantum spins S would have mean-field and Curie–Weiss temperatures (S + 1)/S times as large as these classical ones.", "With a U the couplings and magnons may still be too strong. Classical spins order too low, which can hide that in the temperature.", "The remaining notes are on the crystal's structure and ground state.", "In our tests on oxides, the gap in r²SCAN with a U missed measured ones by 0.5 eV on average, and was about as often too wide as too narrow.", "r²SCAN+U can choose the wrong magnetic order, or give one to a crystal that really has none."], "caution": "Some of these results are doubtful; see the notes after them.", "values": {"neel_temperature_K": null, "mean_field_temperature_K": null, "curie_weiss_temperature_K": -1.6, "model_keeps_the_order": false, "magnon_bandwidth_meV": null, "mean_spins_with_what_they_induce_μB": {"Mn": 2.0}, "chief_couplings": [{"pair": "Mn–Mn", "distance_Å": 5.38, "neighbours": 1, "spins": "opposed", "J_meV": -0.16}, {"pair": "Mn–Mn", "distance_Å": 5.57, "neighbours": 2, "spins": "opposed", "J_meV": -0.16}, {"pair": "Mn–Mn", "distance_Å": 5.75, "neighbours": 1, "spins": "opposed", "J_meV": 0.08}, {"pair": "Mn–Mn", "distance_Å": 5.75, "neighbours": 2, "spins": "half opposed", "J_meV": -0.04}, {"pair": "Mn–Mn", "distance_Å": 5.82, "neighbours": 4, "spins": "half opposed", "J_meV": -0.09}, {"pair": "Mn–Mn", "distance_Å": 5.93, "neighbours": 2, "spins": "half opposed", "J_meV": 0.2}, {"pair": "Mn–Mn", "distance_Å": 7.88, "neighbours": 4, "spins": "parallel", "J_meV": 0.01}]}, "structure": {"cell": {"a": 7.876, "c": 17.187}, "sites": [["K", "2a", 0, 0, 0], ["K", "4c", 0, 0.5, 0], ["K", "4d", 0, 0.5, 0.25], ["K", "4e", 0, 0, 0.2123], ["K", "8i", 0.197, 0.197, 0.3776], ["Li", "2b", 0, 0, 0.5], ["Mn", "8i", 0.2415, 0.2415, 0.1254], ["O", "8i", 0.1428, 0.1428, 0.5612], ["O", "8i", 0.21, 0.21, 0.7189], ["O", "16j", 0.0315, 0.2769, 0.1129]], "relaxed_in": "r²SCAN+U (U = 1.7 eV on Mn)", "starting_structure": "a measured one from the Crystallography Open Database"}, "ground_state": {"method": "r²SCAN+U", "program": "dft", "energy_above_hull_meV_per_atom": 7, "magnetic_order": "antiferromagnetic", "kind_of_order_is_decided_in_this_method": false}, "notes_on_the_results": {"notes": ["They are fitted to E = −Σ J e·e over pairs of unit vectors, so a positive J favours parallel spins. There are 7 couplings, out to 7.9 Å, which take in those of longer bonds. The fit misses the energies by 0.00 meV per spin, where those energies span 0.87 meV per spin. One of the orders lies 0.14 meV per spin below the calculated order.", "All of one atom's couplings add up to: Mn +0.42 meV. In such a sum each counts as positive where it favours this order. In the model, parallel spins lie 0.41 meV per spin above this order, with the structure held.", "Cooled in UppASD, the model ends in a spiral or canted state, 0.15 meV per spin below this order. That gain is 41.9% of the cooled state's energy. In that state the Mn–Mn pairs at 5.82 Å that are parallel in this order have a mean cosine of −0.20, and the Mn–Mn pairs at 5.93 Å that are opposed in this order have a mean cosine of +0.98.", "In a classical Monte Carlo (UppASD) the cooled state orders at 0.77 K, against 2.8 K in mean field. Since that state isn't the collinear order that was calculated, neither of its temperatures is given as a value.", "The remaining notes are on the crystal's structure and ground state.", "The magnetic order is undecided, since the lowest states are too close to rank with confidence.", "The gap depends on the order: in r²SCAN+U and on the same k-points, another state, with a net moment of 4.0 μB per formula unit, has a gap that is 0.13 eV narrower."]}, "run_times": {"this_property": ["r²SCAN+U single point, 12 runs (spin-polarised): from 17 s (32 atoms, 16 k-points) to 53 s (64 atoms, 15 k-points) on 16 vCPUs (AMD EPYC), summing to 6.1 min.", "r²SCAN+U single point, 2 runs (32 atoms, 16 k-points, spin-polarised): 29 to 37 s each on 4 vCPUs (AMD EPYC).", "UppASD, classical Heisenberg Monte Carlo temperature scan with the model's ground state (4 spins and 32 couplings per cell, supercells of some thousands of spins): 34 s on 16 vCPUs (AMD EPYC).", "Together these used 1.8 vCPU-hours."]}}